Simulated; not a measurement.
{"formula": "La3Al2MoO9", "space_group": "P-3m1", "property": "magnetic ground state among collinear orders", "method": {"name": "r²SCAN+U (U = 2.7 eV on Mo)", "program": "dft", "known_error": "On oxides and halides with a U in our tests, it told rightly whether a magnet has a net moment or is an antiferromagnet in 158 of 184, missed measured ordered moments by 0.3 μB on average, and gave an order to 10 of 11 that really have none. Its competing phases and elements may have used any of our builds. Put on one zero, their energies agreed within 0.13 meV per atom in nine of ten, but about one magnetic run in fifty ended in another state."}, "notes": ["The moments are spins alone, and a site's is that within a sphere whose radius is about 0.4 of its atom's shortest bond. That holds only a third to three quarters of a 4d or 5d ion's spin.", "A label such as O2 counts that element's sites, in the structure's order.", "The gap in r²SCAN+U may be too narrow, but a U on Mo or W can also open a gap in a crystal that is really a metal."], "caution": "Some of these results are doubtful; see the notes after them.", "structure": {"cell": {"a": 5.455, "c": 6.795}, "sites": [["La", "1a", 0, 0, 0], ["La", "2d", "1/3", "2/3", 0.3219], ["Al", "2d", "1/3", "2/3", 0.8408], ["Mo", "1b", 0, 0, 0.5], ["O", "3e", 0.5, 0, 0], ["O", "6i", 0.1729, 0.8271, 0.683]], "relaxed_in": "r²SCAN+U (U = 2.7 eV on Mo)", "starting_structure": "a calculated one from the Alexandria database"}, "values": {"magnetic_order": "antiferromagnetic", "kind_of_order_is_decided_in_this_method": true, "net_moment_μB_per_formula_unit": 0.0, "site_moments_μB": {"Mo": [1.56, -1.56], "O2": [0.04, -0.04]}, "list_of_orders": [{"order": "the ground state's order (spins opposed in 2/3 of the Mo–Mo pairs at 5.45 Å and all at 6.80 Å)", "energy_meV_per_magnetic_atom": -14.1}, {"order": "spins opposed in 2/3 of the Mo–Mo pairs at 5.45 Å and none at 6.80 Å", "energy_meV_per_magnetic_atom": -13.7}, {"order": "spins opposed in none of the Mo–Mo pairs at 5.45 Å and all at 6.80 Å", "energy_meV_per_magnetic_atom": -2.0}, {"order": "parallel spins", "energy_meV_per_magnetic_atom": 0}]}, "ground_state": {"method": "r²SCAN+U", "program": "dft", "energy_above_hull_meV_per_atom": 73}, "notes_on_the_results": {"notes": ["By their coarse meshes of k-points, the list's energies can be several meV off.", "Spins are opposed in 2/3 of the Mo–Mo pairs at 5.45 Å and in all at 6.80 Å. The spins form alternating (011) layers, 3.9 Å apart.", "This is the lowest state found from five collinear starts. The list's distances and energies, per Mo, are from rougher runs with fewer k-points, on the structure relaxed from parallel spins. With the full k-points, and relaxed only where that promised a gain, this state lies 14.1 meV per Mo below parallel spins. Relaxing this order promised next to no gain, so its structure is the one to which the parallel start relaxed. The list leaves out the state without moments, which lies at +2126.", "By our own fit to the orders' energies, the Mo–Mo pairs at 5.45 Å favour opposed spins, yet this order has 1/3 of them parallel. So a non-collinear order, which this search leaves out, is likely to be lower."]}}